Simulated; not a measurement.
{"formula": "YAu4Al3", "space_group": "P4/mmm", "property": "optical response and colour of a metal", "method": {"name": "r²SCAN", "program": "dft", "known_error": "In our tests on 21 metals, its reflectance near 633 nm missed the measured one by 4 percentage points in the median, but by 19 to 28 in copper, TiN and AuAl₂, and in an earlier test by 38 in VN."}, "notes": ["The spectrum is that of independent particles, without local fields or spin–orbit coupling. The free electrons' damping isn't calculated, but taken as 0.1 eV. The transitions between bands are smeared by 0.1 eV, and their lifetimes, which would smooth peaks and dips, are left out.", "A reflectance is a flat surface's at normal incidence, and the colour is that of its mirror reflection in daylight. They and ε are means over polarisations. The film is free-standing and has that mean ε, and the sunlight is AM1.5G. The sphere is far smaller than the wavelength, and a value for a range is a mean over photon energy.", "r²SCAN puts the filled d bands of Au too high, so any transitions from them begin too low, in a true metal by some tenths of an eV.", "The lowest plasmon is taken as the first energy at which ε₁ rises through zero with an ε₂ under 2, or under 5 if that zero is sharp. The strongest peak of energy loss can lie far higher. Over 8 eV ε₁ often grazes zero, so the plasmon can be many eV wide, and another zero could have counted. Its energy hasn't been tested against measurement."], "values": {"unscreened_plasma_energy_of_free_electrons_eV": 6.08, "least_unscreened_plasma_energy_over_polarisations_eV": 5.09, "polarisation_of_plasmon_and_onset": "across c", "lowest_plasmon_eV": 10.8, "interband_onset_eV": null, "reflectance_percent": {"450 nm": 59, "550 nm": 66, "633 nm": 72, "650 nm": 72}, "permittivity_at_633_nm": {"ε1": -13, "ε2": 16}, "interband_ε2": {"0.5 eV": 82, "0.75 eV": 49, "1 eV": 39, "1.25 eV": 30, "1.5 eV": 25, "2 eV": 16, "3 eV": 9.6, "5 eV": 4.8}, "plasmonic_quality_−ε1/ε2_at_633_nm": 0.77, "colour_CIELAB": {"L*": 85, "a*": 4, "b*": 7, "C*": 8}, "sunlight_absorbed_by_an_opaque_piece_percent": 27, "daylight_through_a_10_nm_film_percent": 28, "width_of_hyperbolic_range_eV": 0.0, "absorption_of_a_small_sphere_in_water_um2_per_um3": {"400 to 700 nm": 19, "700 to 1350 nm": 3.2}, "mean_interband_ε2_from_800_to_2500_nm": 41}, "structure": {"cell": {"a": 4.372, "c": 8.044}, "sites": [["Y", "1a", 0, 0, 0], ["Au", "4i", 0, 0.5, 0.3167], ["Al", "1b", 0, 0, 0.5], ["Al", "2h", 0.5, 0.5, 0.1567]], "relaxed_in": "r²SCAN", "starting_structure": "a calculated one from the Alexandria database"}, "ground_state": {"method": "r²SCAN", "program": "dft", "energy_above_hull_meV_per_atom": 105, "magnetic_order": "none"}, "notes_on_the_results": {"notes": ["The free electrons' plasma energy is 6.08 eV (6.5 across c and 5.1 along c). The plasmon is given for light polarised across c, where the crystal conducts best. With the transitions between bands, the lowest plasmon lies at 10.80 eV, where that polarisation's ε₁ rises through zero and ε₂, with the free electrons' part, is 1.8.", "For light polarised across c, the ε₂ of the transitions between bands is already over 1 at 0.3 eV, the lowest energy that is looked at, so no onset is given. A clear window, in which it stays under 1 just above the plasmon, is looked for only where the plasmon lies under 5 eV.", "At 633 nm, by axis, ε is −12 + 21i across c and −13 + 6.2i along c. Depending on the polarisation, it reflects 68% across c and 80% along c, a contrast of 13 points by the unrounded values.", "Between 0.5 and 5 eV, a small sphere of it in water absorbs with its most prominent peak at 2.28 eV, where its cross-section for each volume is 24 μm² per μm³ and ε is −3.8 + 4.9i for the polarisation that absorbs most. By 5 eV that cross-section has risen further, to 106. The sphere's plasmon needs ε₁ near −3.5 and a small ε₂.", "From 2.50 eV to 2.75 eV, ε₁ is negative for one polarisation and positive for another. But to count as hyperbolic it has to be larger in size than ε₂ in both, and no such range is 0.05 eV wide. Within that stretch it comes nearest at 2.60 eV, where ε is −10 + 13i across c and 1.4 + 8.6i along c."]}, "run_times": {"this_property": ["r²SCAN single point with independent-particle optics (8 atoms, 384 k-points, 192-point k-mesh for the optics, 101 bands, k·p interpolation between the k-points): 77 s on 4 vCPUs (Intel Xeon)."]}}